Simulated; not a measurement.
{"material": "amorphous SiO₂/largely crystalline HfO₂ with an oxide layer of 75% Lu and 25% Ho", "family": "dipole layers between amorphous silica and largely crystalline hafnia", "design": {"dopant": "Ho", "codopant": "Lu", "share": 75}, "added_cations_1e14_per_cm2": {"Ho": 1.81, "Lu": 5.44}, "method": "Learned potentials made this structure. NEP89 quenched the two films, and PET-MAD relaxed them, and then, with every mass set to 25 u, melted the middle of the stack at 5000 K, held it at 3200 K for 4.5 ps, cooled it to 1400 K in 9 ps and then to 100 K, and relaxed it. r²SCAN in our DFT code at 500 eV (PAW, Γ point, dipole correction) then relaxed it for up to 12 steps, towards 0.12 eV/Å. Atoms tagged 0 stayed where the potentials put them, and those tagged 2 moved as one body. The undoped stacks' and crystalline oxides' values were calculated beforehand in our DFT code, with the same PAW files. A threshold shift is the vacuum step of a blank, which is the same stack with a layer of HfO₂, less this stack's. The learned potential is poor for open 4f shells, so it melted Y in place of Ho, and only the DFT relaxation tells the two apart. There Ho is trivalent, with its 4f electrons held in the core, so their levels are left out of the gap.", "check_against_measurements": "This method missed its check: for six elements, differences between mean shifts were 0.32 V off, where 0.25 was allowed and predicting no change gives 0.44. That supports a large change's direction, and not its size. The other quantities are unchecked. No measured shift was compared for Ho. No measured shift was compared for Lu.", "limits": "There is no silicon channel, gate metal or fixed charge, and the layer was put at the interface by hand. The potentials have no explicit long-range electrostatics. PET-MAD's energies favour large dipoles more than r²SCAN's do, so it probably exaggerates differences between layers. The slab's free faces can set its gap. The melt's height is fixed by an assumed volume for each oxide, which the added thickness mostly repeats.", "note": "This is one small glass. Its step scatters from glass to glass by 0.6 to 1.2 V, depending on the layer, so only the mean of many is a prediction. A state's shares are as our DFT code divides it among the atoms, and another division would give other shares.", "caution": "Some of these results are doubtful; see the notes after them.", "zero_of_the_shifts": "The blank only adds HfO₂ to HfO₂, which should shift nothing, yet its vacuum step lies 0.26 ± 0.05 V from that of the stack with no layer, for an unknown cause. So the zero of these shifts is unsure by about that much, and those from the blank were mostly more negative than the measured ones. This layer's mean shift is negative from the blank and positive from the stack with no layer, so the calculation doesn't show which way it moves a threshold.", "threshold_shift_of_all_cells_V": {"mean": -0.136, "standard_error": 0.077, "cells": 128, "mean_from_the_stack_with_no_layer": 0.129}, "r2SCAN": {"vacuum_step_hafnia_less_silica_eV": -1.154, "slab_gap_eV": 4.082, "highest_filled_state_shares": {"O": 0.9, "Si": 0.03, "Hf": 0.0, "Lu": 0.07, "Ho": 0.0}, "lowest_empty_state_shares": {"O": 0.39, "Si": 0.0, "Hf": 0.6, "Lu": 0.0, "Ho": 0.0}, "threshold_shift_V": -0.136, "largest_force_left_eV_per_angstrom": 0.109, "dopants": {"Ho": {"effective_coordination_number": 6.37, "oxygen_bond_angstrom": 2.315, "share_of_its_oxygens_on_Si": 0.38, "share_of_its_oxygens_on_Hf": 0.69}, "Lu": {"effective_coordination_number": 4.98, "oxygen_bond_angstrom": 2.204, "share_of_its_oxygens_on_Si": 0.68, "share_of_its_oxygens_on_Hf": 0.39}}, "Si_O_Si_bridges": 39, "oxygens_on_one_Si": 18, "O_O_bonds": 0}, "structure_from_the_learned_potentials": {"cell_angstrom": [10.5, 10.5, 29.0], "elements": "O O O Si O Si Si Si Si O O O Si O O Si O O Si O Si O O Si O Si O Si O Si O O O O O Si O O Si O Si O O O O O O Si O O O O O O O Si O Si Si Si Si O Si O O O O O Si O O O O Hf O Hf Hf O O O O O O O O O Hf Hf O O O Hf O Hf O O O O Hf O Hf O O O Hf O Hf Hf O O O O Hf Hf Hf O Hf Hf O Hf O O O Hf Hf Hf O O O Hf O Hf O O O O O O O O Hf O O O O O O Lu Ho Lu O O Lu O O Ho Lu O Lu O O O O Lu", "tags": "10100111100101111100001100001000111111010101001000010001111010110101010022122122122221112121112222212211211121221221111211112212122111212111122211111111111111111111", "positions_angstrom": [[3.04, 5.856, 9.877], [8.64, 5.703, 7.609], [2.322, 9.877, 9.295], [5.654, 4.928, 6.799], [6.681, 10.021, 8.908], [5.92, 0.899, 9.18], [10.272, 2.674, 15.593], [2.906, 8.292, 14.553], [1.792, 4.93, 9.326], [6.353, 4.644, 8.246], [8.553, 8.902, 7.491], [10.336, 4.183, 16.138], [1.719, 0.686, 8.59], [4.806, 2.902, 13.773], [6.415, 5.892, 10.904], [8.107, 0.81, 10.924], [4.567, 0.533, 10.012], [9.187, 1.802, 11.615], [2.967, 1.622, 6.021], [2.766, 3.223, 5.71], [8.082, 9.222, 8.988], [2.188, 3.916, 8.079], [8.057, 7.991, 10.047], [10.006, 1.587, 12.981], [8.873, 7.211, 5.462], [7.969, 4.474, 8.456], [9.904, 9.843, 5.45], [2.728, 4.519, 6.663], [8.803, 6.084, 11.796], [0.227, 0.651, 5.991], [0.451, 7.987, 6.831], [4.494, 1.259, 5.527], [7.392, 3.872, 12.354], [8.931, 10.376, 9.845], [8.393, 4.348, 9.962], [2.705, 7.468, 9.674], [1.182, 4.087, 10.563], [6.401, 8.768, 15.357], [8.563, 2.838, 6.068], [1.004, 2.001, 12.476], [8.208, 5.837, 6.038], [6.943, 1.687, 10.168], [2.876, 1.287, 7.615], [3.171, 2.896, 11.85], [8.455, 3.114, 7.682], [5.592, 3.574, 5.934], [9.48, 1.609, 16.571], [9.53, 8.482, 6.277], [0.432, 0.506, 7.606], [6.58, 5.996, 5.991], [1.726, 0.815, 5.329], [1.522, 7.825, 10.71], [4.114, 5.325, 6.925], [0.811, 6.047, 8.618], [7.326, 1.817, 5.652], [8.267, 7.592, 11.639], [2.799, 10.219, 11.932], [1.719, 2.664, 11.135], [3.453, 9.959, 10.492], [1.43, 6.865, 7.366], [3.706, 3.934, 13.111], [1.761, 5.754, 6.214], [7.679, 4.986, 11.287], [2.153, 9.775, 14.436], [8.563, 4.352, 5.382], [7.134, 9.803, 17.844], [5.712, 1.647, 7.766], [4.007, 8.348, 10.344], [5.797, 2.002, 6.195], [9.359, 8.508, 12.444], [2.737, 7.598, 7.996], [9.898, 2.016, 5.687], [8.21, 3.076, 21.858], [9.683, 10.075, 23.243], [2.502, 3.789, 14.222], [9.685, 3.075, 23.243], [1.846, 8.325, 22.139], [6.416, 1.683, 17.174], [0.479, 4.823, 23.61], [2.959, 6.575, 21.855], [4.166, 4.772, 19.88], [5.68, 6.577, 21.661], [8.538, 1.327, 23.671], [3.287, 4.825, 23.669], [8.208, 6.578, 21.859], [5.926, 4.49, 17.912], [6.134, 3.192, 19.484], [5.273, 7.027, 15.838], [0.478, 8.326, 23.613], [6.886, 8.149, 19.9], [5.679, 10.076, 21.662], [5.744, 9.72, 19.54], [6.944, 3.836, 15.517], [0.658, 6.532, 19.398], [0.433, 3.075, 21.655], [5.727, 1.325, 23.618], [2.961, 3.076, 21.854], [8.539, 8.328, 23.671], [4.433, 3.074, 23.245], [4.44, 2.286, 18.936], [7.096, 1.327, 22.147], [3.286, 1.326, 23.668], [4.124, 5.356, 12.632], [1.536, 8.336, 19.919], [7.098, 4.826, 22.145], [1.688, 9.787, 17.735], [5.406, 6.285, 19.599], [8.263, 8.164, 17.357], [0.43, 10.074, 21.656], [6.918, 5.01, 20.118], [0.431, 6.576, 21.656], [8.54, 4.828, 23.67], [7.879, 9.468, 13.876], [7.094, 8.327, 22.148], [1.848, 4.824, 22.139], [1.764, 1.464, 19.904], [3.157, 8.326, 18.166], [5.7, 0.052, 16.241], [9.606, 10.308, 18.621], [4.43, 10.075, 23.246], [4.256, 8.252, 19.881], [1.127, 1.783, 15.323], [4.88, 7.096, 17.78], [2.805, 3.33, 19.277], [1.847, 1.326, 22.139], [9.684, 6.576, 23.242], [8.142, 3.109, 18.648], [5.728, 4.825, 23.615], [2.684, 3.74, 17.353], [4.431, 6.574, 23.245], [5.682, 3.075, 21.661], [8.15, 1.214, 18.128], [4.558, 9.881, 17.891], [7.101, 0.609, 14.738], [3.286, 8.325, 23.667], [9.151, 8.917, 15.749], [0.478, 1.326, 23.61], [6.88, 1.135, 19.91], [10.005, 0.108, 13.659], [1.449, 4.805, 19.958], [0.83, 10.263, 19.501], [2.958, 10.076, 21.855], [8.207, 10.076, 21.858], [5.726, 8.325, 23.62], [9.477, 6.908, 18.386], [7.255, 6.643, 16.63], [4.189, 1.111, 15.572], [2.845, 1.405, 13.963], [0.421, 10.264, 15.949], [5.052, 7.018, 11.907], [4.201, 5.394, 15.615], [7.439, 0.053, 12.185], [6.964, 2.635, 13.859], [9.452, 2.63, 14.123], [1.539, 1.666, 9.883], [4.816, 3.317, 16.372], [0.973, 8.734, 12.492], [1.874, 6.668, 17.816], [7.963, 4.626, 17.093], [4.315, 7.927, 13.833], [1.676, 7.338, 14.101], [6.973, 7.938, 12.638], [3.436, 8.146, 16.087], [2.031, 5.16, 15.92]]}, "structure_after_r2SCAN": {"cell_angstrom": [10.5, 10.5, 29.0], "elements": "O O O Si O Si Si Si Si O O O Si O O Si O O Si O Si O O Si O Si O Si O Si O O O O O Si O O Si O Si O O O O O O Si O O O O O O O Si O Si Si Si Si O Si O O O O O Si O O O O Hf O Hf Hf O O O O O O O O O Hf Hf O O O Hf O Hf O O O O Hf O Hf O O O Hf O Hf Hf O O O O Hf Hf Hf O Hf Hf O Hf O O O Hf Hf Hf O O O Hf O Hf O O O O O O O O Hf O O O O O O Lu Ho Lu O O Lu O O Ho Lu O Lu O O O O Lu", "tags": "10100111100101111100001100001000111111010101001000010001111010110101010022122122122221112121112222212211211121221221111211112212122111212111122211111111111111111111", "positions_angstrom": [[3.069, 5.873, 9.85], [8.64, 5.703, 7.609], [2.342, 9.888, 9.29], [5.654, 4.928, 6.799], [6.681, 10.021, 8.908], [5.957, 0.919, 9.173], [10.513, 2.6, 15.414], [3.027, 8.197, 14.42], [1.808, 4.946, 9.315], [6.353, 4.644, 8.246], [8.553, 8.902, 7.491], [10.577, 4.112, 15.939], [1.719, 0.686, 8.59], [4.994, 2.771, 13.502], [6.642, 5.902, 10.803], [8.173, 0.838, 10.886], [4.606, 0.555, 10.0], [9.332, 1.786, 11.501], [2.967, 1.622, 6.021], [2.766, 3.223, 5.71], [8.082, 9.222, 8.988], [2.188, 3.916, 8.079], [8.117, 7.961, 9.988], [10.173, 1.541, 12.844], [8.873, 7.211, 5.462], [7.969, 4.474, 8.456], [9.904, 9.843, 5.45], [2.728, 4.519, 6.663], [8.97, 6.067, 11.765], [0.227, 0.651, 5.991], [0.451, 7.987, 6.831], [4.494, 1.259, 5.527], [7.562, 3.848, 12.286], [8.95, 10.362, 9.821], [8.539, 4.316, 9.912], [2.732, 7.483, 9.654], [1.21, 4.122, 10.562], [6.388, 8.76, 15.026], [8.563, 2.838, 6.068], [1.152, 2.023, 12.384], [8.208, 5.837, 6.038], [7.004, 1.708, 10.132], [2.876, 1.287, 7.615], [3.317, 2.869, 11.584], [8.455, 3.114, 7.682], [5.592, 3.574, 5.934], [9.751, 1.524, 16.394], [9.53, 8.482, 6.277], [0.432, 0.506, 7.606], [6.58, 5.996, 5.991], [1.726, 0.815, 5.329], [1.569, 7.835, 10.702], [4.114, 5.325, 6.925], [0.811, 6.047, 8.618], [7.326, 1.817, 5.652], [8.334, 7.536, 11.564], [2.871, 10.259, 11.891], [1.798, 2.691, 11.038], [3.502, 9.971, 10.452], [1.43, 6.865, 7.366], [3.91, 3.826, 12.865], [1.761, 5.754, 6.214], [7.865, 4.963, 11.24], [2.222, 9.642, 14.301], [8.563, 4.352, 5.382], [7.24, 9.752, 17.515], [5.712, 1.647, 7.766], [4.049, 8.37, 10.264], [5.797, 2.002, 6.195], [9.409, 8.489, 12.359], [2.737, 7.598, 7.996], [9.898, 2.016, 5.687], [8.485, 2.943, 21.507], [9.959, 9.942, 22.892], [2.715, 3.708, 13.982], [9.961, 2.942, 22.892], [2.122, 8.192, 21.789], [6.502, 1.669, 16.997], [0.755, 4.69, 23.259], [3.235, 6.442, 21.504], [4.365, 4.624, 19.578], [5.956, 6.444, 21.31], [8.814, 1.193, 23.32], [3.562, 4.692, 23.318], [8.483, 6.445, 21.508], [6.099, 4.455, 17.625], [6.334, 3.045, 19.129], [5.504, 6.942, 15.605], [0.754, 8.193, 23.262], [7.256, 8.053, 19.438], [5.955, 9.942, 21.311], [5.973, 9.591, 19.235], [7.112, 3.771, 15.29], [0.915, 6.387, 19.082], [0.708, 2.941, 21.304], [6.003, 1.192, 23.267], [3.237, 2.942, 21.504], [8.814, 8.194, 23.321], [4.709, 2.941, 22.894], [4.617, 2.15, 18.68], [7.372, 1.194, 21.796], [3.561, 1.193, 23.317], [4.356, 5.246, 12.414], [1.787, 8.222, 19.594], [7.374, 4.693, 21.794], [1.856, 9.66, 17.436], [5.61, 6.084, 19.256], [8.482, 8.109, 17.35], [0.706, 9.941, 21.305], [7.17, 4.865, 19.773], [0.706, 6.443, 21.305], [8.815, 4.695, 23.319], [7.979, 9.402, 13.823], [7.37, 8.194, 21.797], [2.124, 4.691, 21.789], [1.95, 1.3, 19.55], [3.373, 8.238, 17.93], [5.782, -0.009, 16.041], [9.737, 10.061, 18.262], [4.706, 9.942, 22.895], [4.545, 8.109, 19.62], [1.332, 1.688, 15.126], [5.067, 7.012, 17.514], [2.982, 3.177, 18.931], [2.123, 1.193, 21.788], [9.959, 6.443, 22.892], [8.336, 3.006, 18.295], [6.003, 4.692, 23.264], [2.91, 3.666, 17.044], [4.706, 6.441, 22.894], [5.958, 2.942, 21.31], [8.288, 1.119, 17.77], [4.681, 9.86, 17.715], [7.378, 0.56, 14.779], [3.561, 8.192, 23.316], [9.233, 8.864, 15.597], [0.754, 1.193, 23.26], [7.142, 1.014, 19.604], [10.225, 0.051, 13.48], [1.688, 4.671, 19.629], [0.985, 10.119, 19.168], [3.234, 9.943, 21.504], [8.483, 9.943, 21.508], [6.002, 8.192, 23.269], [9.714, 6.702, 18.121], [7.456, 6.677, 16.433], [4.336, 1.082, 15.339], [2.988, 1.293, 13.736], [0.525, 10.187, 15.766], [5.152, 6.977, 11.724], [4.386, 5.358, 15.351], [7.515, 0.171, 12.208], [7.147, 2.484, 13.679], [9.616, 2.558, 13.996], [1.494, 1.691, 9.826], [4.978, 3.28, 16.082], [1.01, 8.7, 12.495], [2.124, 6.578, 17.511], [8.16, 4.609, 16.83], [4.306, 7.882, 13.508], [1.786, 7.176, 14.157], [7.045, 7.901, 12.54], [3.736, 8.152, 15.87], [2.198, 5.142, 15.597]]}, "notes_on_the_results": {"known_limit": "Where our DFT code holds a lanthanide's 4f shell in the core, it uses pslibrary's PAW files with an added f projector. That projector was set by agreement with VASP, so a repeat in VASP isn't wholly independent. "}, "run_times": ["melt and quench of 2 cells with the learned potential PET-MAD, 64 runs (164 atoms): 2,231 to 6,120 s each on 4 vCPUs (AMD EPYC, Intel Xeon).", "r²SCAN relaxation in our DFT code, 128 runs (164 atoms): 119 to 1,340 s each on 16 vCPUs (AMD EPYC, Intel Xeon).", "HSE06 single point in our DFT code, 4 runs (164 atoms): 562 to 1,025 s each on 16 vCPUs (AMD EPYC, Intel Xeon)."]}